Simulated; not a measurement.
{"formula": "Li2MgCdBi2", "space_group": "P-4m2", "property": "effective masses", "method": {"name": "r²SCAN+rVV10 without spin–orbit coupling or phonons, as the bare bands' conductivity masses, averaged over each edge's carriers at 300 K", "program": "The DFT code and BoltzTraP2 26.3.1", "known_error": "In our tests on two lead chalcogenides, of whose gaps spin–orbit coupling takes much, masses without it were about four times the measured ones or more."}, "notes": ["A carrier's mass is the harmonic mean over directions.", "The distance to the next band is the least at one k-point, among the states within 0.1 eV of the edge.", "A density-of-states mass gives the effective density of states at 300 K, and can lie under the conductivity mass where a band isn't parabolic.", "Spin–orbit coupling splits a degenerate valence top, and can make the holes' density-of-states mass lighter.", "The remaining notes are on the crystal's structure and ground state.", "Without spin–orbit coupling, the gap in r²SCAN+rVV10 of a compound of Pb, Bi or Po can be far wider than the real one, as it is in PbTe and Bi₂Te₃.", "With spin–orbit coupling a gap in r²SCAN+rVV10 is usually too narrow, so it needn't be nearer the real one than the gap without."], "caution": "Some of these results are doubtful; see the notes after them.", "structure": {"cell": {"a": 4.799, "c": 6.775}, "sites": [["Li", "1a", 0, 0, 0], ["Li", "1c", 0.5, 0.5, 0.5], ["Mg", "1b", 0.5, 0.5, 0], ["Cd", "1d", 0, 0, 0.5], ["Bi", "2g", 0, 0.5, 0.2449]], "relaxed_in": "r²SCAN+rVV10", "starting_structure": "a calculated one, made by putting other elements into a structure from the Materials Project or the Crystallography Open Database and relaxing it with the learned potential PET-OMat"}, "values": {"electron_mass_mₑ": 0.032, "electron_masses_by_direction_mₑ": {"in the ab plane": 0.028, "along c": 0.04}, "electron_density_of_states_mass_mₑ": 0.027, "effective_density_of_conduction_states_at_300_K_per_cm3": 1.1e+17, "conduction_bottom_at": "Γ", "distance_to_the_next_conduction_band_eV": 0.9, "hole_mass_mₑ": 0.31, "hole_masses_by_direction_mₑ": {"in the ab plane": 0.3, "along c": 0.34}, "hole_density_of_states_mass_mₑ": 0.8, "effective_density_of_valence_states_at_300_K_per_cm3": 1.8e+19, "valence_top_at": "Γ", "distance_to_the_next_valence_band_eV": 0.0}, "ground_state": {"method": "r²SCAN+rVV10", "program": "dft", "energy_above_hull_meV_per_atom": 5, "magnetic_order": "none"}, "notes_on_the_results": {"notes": ["Spin–orbit coupling, which is left out, takes much of HSE06's gap, so the real masses may be far from these, and even several times lighter.", "Two bands meet at the valence top, to within 5 meV.", "With spin–orbit coupling HSE06 leaves little or no gap, so the real crystal may be a semimetal without these band edges."]}, "run_times": {"this_property": ["r²SCAN+rVV10 single point with band energies, 2 runs (6 atoms, 150 k-points): 20 s (bands at 48 k-points) and 24 s (bands at 112 k-points) on 4 vCPUs (Intel Xeon).", "r²SCAN+rVV10 single point with band energies, 4 runs (6 atoms, 150 k-points): from 5 s (bands at 256 k-points) to 21 s (bands at 320 k-points) on 16 vCPUs, summing to 48 s.", "BoltzTraP2, band interpolation and Boltzmann transport (6 atoms, 4 bands, 645 irreducible k-points): 18 s on 4 vCPUs (AMD EPYC).", "Together these used 17 vCPU-minutes."]}}